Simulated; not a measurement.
{"formula": "Sr2TaN3", "space_group": "C2/c", "property": "electric field gradients and quadrupole couplings", "method": {"name": "r²SCAN", "program": "dft", "known_error": "In our tests on 74 crystals, 83 quadrupole couplings of various elements lay typically 10% from the measured ones, and within 25% four times in five, though small ones can be far off."}, "notes": ["The gradients are for atoms at rest. Vzz is the tensor's principal value of largest size. A coupling is the size of eQVzz/h, for the isotope's tabulated quadrupole moment Q (Stone, IAEA, INDC(NDS)-0833, 2021). A site's number counts its element's sites in the structure's order.", "Spin–orbit coupling is left out, which can move the gradients at and beside Ta. In our tests it moved some heavy elements' by next to nothing, and Bi's in Bi₂Se₃ by over half.", "The remaining notes are on the crystal's structure and ground state.", "The gap in r²SCAN is typically 20 to 30% too narrow, by our tests."], "caution": "Some of these results are doubtful; see the notes after them.", "values": {"sites": {"Sr1": {"Vzz_1e21_V_per_m2": -4.64, "asymmetry": 0.94, "isotope": "87Sr", "quadrupole_coupling_size_MHz": 34.2, "highest_NQR_line_MHz": 5.27}, "Sr2": {"Vzz_1e21_V_per_m2": -3.31, "asymmetry": 0.34, "isotope": "87Sr", "quadrupole_coupling_size_MHz": 24.4, "highest_NQR_line_MHz": 4.02}, "Ta": {"Vzz_1e21_V_per_m2": -13.4, "asymmetry": 0.71, "isotope": "181Ta", "quadrupole_coupling_size_MHz": 1031, "highest_NQR_line_MHz": 209}, "N1": {"Vzz_1e21_V_per_m2": -2.68, "asymmetry": 0.27, "Vzz_axis": "at 30° to its shortest bond (to Ta)", "isotope": "14N", "quadrupole_coupling_size_MHz": 1.32, "highest_NQR_line_MHz": 1.08}, "N2": {"Vzz_1e21_V_per_m2": -2.22, "asymmetry": 0.52, "Vzz_axis": "towards a neighbouring Ta", "isotope": "14N", "quadrupole_coupling_size_MHz": 1.1, "highest_NQR_line_MHz": 0.965}, "N3": {"Vzz_1e21_V_per_m2": -3.01, "asymmetry": 0.69, "Vzz_axis": "towards a neighbouring Ta", "isotope": "14N", "quadrupole_coupling_size_MHz": 1.49, "highest_NQR_line_MHz": 1.37}, "N4": {"Vzz_1e21_V_per_m2": -2.79, "asymmetry": 0.78, "Vzz_axis": "towards a neighbouring Ta", "isotope": "14N", "quadrupole_coupling_size_MHz": 1.38, "highest_NQR_line_MHz": 1.3}}}, "structure": {"cell": {"a": 6.014, "b": 11.276, "c": 12.593, "beta": 92.23}, "sites": [["Sr", "8f", 0.2309, 0.116, 0.4234], ["Sr", "8f", 0.2445, 0.2013, 0.8594], ["Ta", "8f", 0.2347, 0.4982, 0.3364], ["N", "4e", 0, 0.5822, 0.25], ["N", "4e", 0, 0.9999, 0.25], ["N", "8f", 0.1714, 0.3373, 0.3745], ["N", "8f", 0.2117, 0.0934, 0.0411]], "relaxed_in": "r²SCAN", "starting_structure": "a measured one from the Crystallography Open Database"}, "ground_state": {"method": "r²SCAN", "program": "dft", "energy_above_hull_meV_per_atom": 0, "magnetic_order": "none"}, "notes_on_the_results": {"notes": ["By Löwdin's projections, N1's p orbital along the axis of Vzz holds 1.43 electrons, and the two across it 1.40 each on average; N3's p orbital along the axis of Vzz holds 1.43 electrons, and the two across it 1.39 each on average; N4's p orbital along the axis of Vzz holds 1.41 electrons, and the two across it 1.38 each on average. These counts move charge from anions to cations, so they compare only between sites with like neighbours, and to about 0.03 electron. In our tests an imbalance of under 0.2 electron followed the gradient poorly.", "Where the asymmetry is near 1, Vzz's sign and axis say little.", "The remaining notes are on the crystal's structure and ground state.", "An estimate puts this formula's other structure higher. It rests on a stored DFT result in the DFT code's r²SCAN+rVV10, shifted by a fit to the scale of the DFT code's r²SCAN. Only the shift depends on a structure that a learned potential relaxed."]}, "run_times": {"this_property": ["r²SCAN single point with electric field gradients (24 atoms, 108 k-points): 11 s on 16 vCPUs (AMD EPYC).", "r²SCAN single point (24 atoms, 108 k-points): 15 s on 16 vCPUs (AMD EPYC).", "Together these used 6.9 vCPU-minutes."]}}